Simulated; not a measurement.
{"formula": "Y6SeS5", "space_group": "C2/m", "property": "relaxed structure and formation energy", "method": {"name": "r²SCAN", "program": "dft", "known_error": "On compounds other than oxides and halides in our tests, it missed measured formation enthalpies by 0.06 eV per atom and volumes by 1.6% on average. Its competing phases and elements may have used any of our builds. Put on one zero, their energies agreed within 0.13 meV per atom in nine of ten, but about one magnetic run in fifty ended in another state."}, "notes": ["A learned potential took the relaxation's first steps, and DFT finished it. No distortion of lower symmetry was looked for, except any that an order of spins or orbitals brings, so the crystal may be unstable against one.", "The hull is built from a list of measured and predicted phases of these elements, in the same method. Most of those were relaxed by a learned potential and then loosely by DFT, which in a few left the potential's cell as it was.", "In our tests the cohesive energies of 22 transition metals missed by 0.4 eV per atom on average, and a compound carries its elements' errors in proportion.", "The states at the Fermi level are averaged over about 0.1 eV.", "A label such as Y1 counts that element's sites, in the structure's order.", "The formation energy is relative to hcp Y (ferromagnetic in r²SCAN, unlike the real metal; the moments lower that metal by about 40 meV per Y atom), trigonal Se and orthorhombic S₈.", "Our list of phases has no other structure of this formula, so none was compared."], "values": {"formation_energy_eV_per_atom": -2.22, "energy_above_hull_meV_per_atom": 8, "cohesive_energy_eV_per_atom": 5.72, "band_gap_eV": 0.0, "states_at_fermi_level_per_eV_per_atom": 0.39, "unenhanced_sommerfeld_coefficient_mJ_per_K2_per_mol_of_atoms": 0.92, "density_g_per_cm3": 4.95, "volume_Å3_per_atom": 21.61, "magnetic_order": "none", "dimensions_of_bonding": 3, "is_polar": false, "nearest_neighbours_Å": {"Y–S": 2.69, "Y–Se": 2.88}, "neighbours": {"Y1": "5 S (1 at 2.69, 2 at 2.73 and 2 at 2.82 Å) and 1 Se at 2.88 Å [YS₅Se octahedron]", "Y2": "5 S (1 at 2.71, 2 at 2.75 and 2 at 2.82 Å) and 1 Se at 2.90 Å [YS₅Se octahedron, angles 87 to 94°]", "Se": "6 Y (2 at 2.88 and 4 at 2.90 Å)", "S1": "6 Y (2 at 2.69 and 4 at 2.75 Å)", "S2": "6 Y at 2.82 Å", "S3": "6 Y (2 at 2.71, 2 at 2.73 and 2 at 2.75 Å)"}, "shortest_distances_of_other_pairs_Å": {"Y–Y": 3.74}, "lowest_mixture_of_other_formulas": [{"formula": "Y4SeS3", "space_group": "P6_3/mmc", "share_of_atoms": 0.667, "formation_energy_eV_per_atom": -2.21, "structure_is_from": "Alexandria"}, {"formula": "YS", "space_group": "Fm-3m", "share_of_atoms": 0.333, "formation_energy_eV_per_atom": -2.264, "structure_is_from": "the Materials Project"}], "energy_above_that_mixture_meV_per_atom": 8}, "structure": {"cell": {"a": 6.819, "b": 11.818, "c": 6.824, "beta": 109.45}, "sites": [["Y", "4i", 0.2537, 0, 0.7367], ["Y", "8j", 0.2405, 0.3288, 0.7339], ["Se", "2a", 0, 0, 0], ["S", "2d", 0, 0.5, 0.5], ["S", "4g", 0, 0.3328, 0], ["S", "4h", 0, 0.1628, 0.5]], "relaxed_in": "r²SCAN", "before_relaxation": {"source": "a calculated one from the Alexandria database", "space_group": "C2/m", "cell": {"a": 6.833, "b": 11.866, "c": 6.839, "beta": 109.52}, "sites": [["Y", "4i", 0.2558, 0, 0.739], ["Y", "8j", 0.2411, 0.3285, 0.7361], ["Se", "2a", 0, 0, 0], ["S", "2d", 0, 0.5, 0.5], ["S", "4g", 0, 0.3328, 0], ["S", "4h", 0, 0.1624, 0.5]]}}, "notes_on_the_results": {"notes": ["Through its 1 Se and 5 S, each Y shares edges with 12 Y, and corners with 6 Y (Y–S/Se–Y 176 to 180°).", "The relaxed crystal is itself among the listed phases, one from Alexandria.", "No lower state came from starting with parallel spins."]}, "run_times": {"relaxation_and_ground_state": ["The learned potential PET-MAD, first guess at the structure, which DFT may not use (12 atoms): 11 s on 4 vCPUs (AMD EPYC).", "r²SCAN single point, 2 runs (12 atoms): 13 s (5×5×5 k-mesh, light settings) and 17 s (36 k-points, spin-polarised) on 4 vCPUs (AMD EPYC).", "r²SCAN single point, 3 runs (12 atoms): from 7 s (5×5×5 k-mesh, spin-polarised, light settings) to 19 s (360 k-points) on 16 vCPUs (AMD EPYC), summing to 36 s.", "r²SCAN relaxation (12 atoms, 180 k-points, 6 steps): 18 s on 16 vCPUs (AMD EPYC).", "r²SCAN single point with band energies (12 atoms, 192 k-points, bands at 272 k-points): 17 s on 16 vCPUs (AMD EPYC).", "Together these used 22 vCPU-minutes."]}}